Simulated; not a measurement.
{"formula": "CuPtF6", "space_group": "P-1", "property": "band gap", "method": {"name": "HSE06, without phonons or spin–orbit coupling, but for the values that name the coupling", "program": "dft", "known_error": "In our tests on 44 magnetic insulators of 3d metals, HSE06 missed the measured gap, mostly an edge of absorption, by 0.7 eV on average, and was usually too wide."}, "notes": ["HSE06's band edges were sought on its k-mesh, at points where the ground state's bands lie at or near their edges, and where its own levels pointed to a narrower gap. So a place that symmetry doesn't fix is usually taken from those bands, and is only rough.", "Excitations within a partly filled d shell can absorb light far below this gap.", "That is with the moments along c, and is only an estimate, since a magnet's band edges may be other states in the two methods.", "Coordinates of k are in the reciprocal axes of the conventional cell.", "The remaining notes are on the crystal's structure and ground state.", "r²SCAN can choose the wrong magnetic order, or give one to a crystal that really has none."], "caution": "The crystal's structure or ground state is in some doubt; see the notes after the results.", "values": {"band_gap_eV": 3.54, "gap_type": "direct", "valence_top_at": "near k = (0.21, 0.2, 0.55)", "conduction_bottom_at": "near k = (0.21, 0.2, 0.55)", "least_direct_gap_eV": 3.54, "band_gap_with_spin_orbit_eV": 3.52, "sizes_of_the_largest_moments_within_atomic_spheres_μB": {"Cu": 0.84}}, "structure": {"cell": {"a": 4.906, "b": 4.918, "c": 9.628, "alpha": 75.64, "beta": 75.81, "gamma": 60.55}, "sites": [["Cu", "1a", 0, 0, 0], ["Cu", "1h", 0.5, 0.5, 0.5], ["Pt", "2i", 0.218, 0.2758, 0.2499], ["F", "2i", 0.0519, 0.7015, 0.8749], ["F", "2i", 0.1518, 0.4519, 0.6245], ["F", "2i", 0.1934, 0.911, 0.3706], ["F", "2i", 0.2527, 0.647, 0.1261], ["F", "2i", 0.4183, 0.9924, 0.8714], ["F", "2i", 0.4983, 0.2439, 0.3734]], "relaxed_in": "r²SCAN", "starting_structure": "a calculated one from the Alexandria database"}, "ground_state": {"method": "r²SCAN", "program": "dft", "energy_above_hull_meV_per_atom": 0, "band_gap_eV": 0.83, "band_gap_with_spin_orbit_eV": 0.81, "magnetic_order": "ferromagnetic", "kind_of_order_is_decided_in_this_method": false}, "notes_on_the_results": {"notes": ["Both edges belong to the minority spin.", "The valence bands are as high at a point near k = (0.15, 0.15, −0.39), to within 0.01 eV.", "The gap with spin–orbit coupling is HSE06's, less the 0.02 eV that the coupling takes from the gap in r²SCAN on this structure.", "The remaining notes are on the crystal's structure and ground state.", "The starting structure has space group R-3 with 8 atoms in the primitive cell.", "The magnetic order is undecided, since an order that lay near or below parallel spins in rougher runs has no final run on this structure.", "The search for the ground state also went on from the structure and moments of another calculation of this crystal, which had ended lower than its usual starts, and whose times aren't counted here. That calculation began from the measured structure."]}, "run_times": {"this_property": ["HSE06 single point with band energies (16 atoms, 60 k-points, bands at 13 k-points, spin-polarised): 1.7 min on 16 vCPUs (Intel Xeon).", "PBEsol+U single point (16 atoms, 18 k-points, spin-polarised): 10 s on 4 vCPUs (Intel Xeon).", "PBEsol+U single point (16 atoms, 18 k-points, spin-polarised): 8 s on 16 vCPUs (Intel Xeon).", "PBEsol+U search for the lowest filling of the orbitals (16 atoms, 18 k-points, spin-polarised, light settings): 31 s on 4 vCPUs (Intel Xeon).", "HSE06 single point with band energies (16 atoms, 60 k-points, bands at 13 k-points, spin-polarised): 11 min on 16 vCPUs (Intel Xeon).", "Together these used 3.4 vCPU-hours."]}}